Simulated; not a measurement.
{"formula": "Ca7VN6", "space_group": "Pbcn", "property": "band gap", "method": {"name": "HSE06, without phonons or spin–orbit coupling", "program": "dft", "known_error": "We have no test on such magnets, and in our tests on 44 magnetic insulators of 3d metals HSE06 missed the measured gap by 0.7 eV on average."}, "notes": ["Whether the gap is direct is judged in the zone of the magnetic cell, which is twice as large as the crystal's primitive cell and folds its bands.", "The remaining notes are on the crystal's structure and ground state.", "r²SCAN can choose the wrong magnetic order, or give one to a crystal that really has none."], "structure": {"cell": {"a": 11.002, "b": 6.276, "c": 12.868}, "sites": [["Ca", "4c", 0, 0.0546, 0.25], ["Ca", "8d", 0.0356, 0.2306, 0.5217], ["Ca", "8d", 0.2106, 0.3893, 0.1199], ["Ca", "8d", 0.2332, 0.3404, 0.872], ["V", "4c", 0, 0.5563, 0.25], ["N", "8d", 0.0589, 0.3895, 0.3545], ["N", "8d", 0.1233, 0.2735, 0.7027], ["N", "8d", 0.1636, 0.0859, 0.9952]], "relaxed_in": "r²SCAN", "starting_structure": "a calculated one from the Materials Project"}, "values": {"band_gap_eV": 0.75, "gap_type": "indirect, but nearly direct", "least_direct_gap_eV": 0.76, "sizes_of_the_largest_moments_within_atomic_spheres_μB": {"V": 0.2}}, "ground_state": {"method": "r²SCAN", "program": "dft", "energy_above_hull_meV_per_atom": 83, "band_gap_eV": 0.48, "magnetic_order": "antiferromagnetic"}, "run_times": {"this_property": ["HSE06 single point with band energies, 2 runs (112 atoms, 2 k-points, bands at 2 k-points, spin-polarised): 3.7 to 4.7 min each on 32 vCPUs (Intel Xeon).", "PBEsol+U single point, 4 runs (112 atoms, 2 k-points, spin-polarised): 69 s to 2.0 min each on 4 vCPUs (Intel Xeon), summing to 5.8 min.", "PBEsol+U search for the lowest filling of the orbitals (112 atoms, 2 k-points, spin-polarised, light settings): 22 min on 4 vCPUs (Intel Xeon).", "Together these used 6.4 vCPU-hours."]}}